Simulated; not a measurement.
{"formula": "Na2NbI6", "space_group": "R-3", "property": "electric field gradients and quadrupole couplings", "method": {"name": "r²SCAN+rVV10", "program": "dft", "known_error": "In our tests on 74 crystals, none a known magnet or with a U, 83 quadrupole couplings lay typically 10% from the measured ones, but small ones can be far off, and in four salts with nearly degenerate d orbitals Fe's Mössbauer splittings were mostly 1.6 to 3 times too large."}, "notes": ["The gradients are for atoms at rest. Vzz is the tensor's principal value of largest size. A coupling is the size of eQVzz/h, for the isotope's tabulated quadrupole moment Q (Stone, IAEA, INDC(NDS)-0833, 2021).", "Spin–orbit coupling is left out, which can move the gradients at and beside I. In our tests it moved some heavy elements' by next to nothing, and Bi's in Bi₂Se₃ by over half.", "The remaining notes are on the crystal's structure and ground state.", "Without a U, the gap in r²SCAN+rVV10 of a compound with moments on an open d shell can be several times too narrow.", "r²SCAN+rVV10 can choose the wrong magnetic order, or give one to a crystal that really has none."], "caution": "The crystal's structure or ground state is in some doubt; see the notes after the results.", "structure": {"cell": {"a": 7.563, "c": 19.899}, "sites": [["Na", "6c", 0, 0, 0.3251], ["Nb", "3a", 0, 0, 0], ["I", "18f", 0.0167, 0.3085, 0.0842]], "relaxed_in": "r²SCAN+rVV10", "starting_structure": "a calculated one, made by putting other elements into a structure from the Materials Project or the Crystallography Open Database and relaxing it with the learned potential PET-OMat"}, "values": {"sites": {"Na": {"Vzz_1e21_V_per_m2": 0.069, "asymmetry": 0.31, "isotope": "23Na", "quadrupole_coupling_size_MHz": 0.174, "highest_NQR_line_MHz": 0.088}, "Nb": {"Vzz_1e21_V_per_m2": 12.0, "asymmetry": 0.15, "isotope": "93Nb", "quadrupole_coupling_size_MHz": 92.9, "highest_NQR_line_MHz": 15.5}, "I": {"Vzz_1e21_V_per_m2": 27.4, "asymmetry": 0.44, "Vzz_axis": "towards a neighbouring Nb", "isotope": "127I", "quadrupole_coupling_size_MHz": 455, "highest_NQR_line_MHz": 132}}}, "ground_state": {"method": "r²SCAN+rVV10", "program": "dft", "energy_above_hull_meV_per_atom": 35, "magnetic_order": "ferromagnetic", "kind_of_order_is_decided_in_this_method": false}, "notes_on_the_results": {"notes": ["By Löwdin's projections, I's p orbital along the axis of Vzz holds 1.66 electrons, and the two across it 1.86 each on average. These counts move charge from anions to cations, so they compare only between sites with like neighbours, and to about 0.03 electron. In our tests such counts followed large changes of a gradient, but not always those of about 10%.", "The gradients are those of the magnetic state, whose order, uneven filling of the orbitals or slight distortion can give a site a gradient or an asymmetry that the structure's symmetry forbids. Where it makes a site's atoms differ, the largest is given. Vzz runs from +26.3 to +27.4 at I. An NQR line leaves out the hyperfine field of that order, which would split it.", "The remaining notes are on the crystal's structure and ground state.", "The magnetic order is undecided, since the lowest states are too close to rank with confidence.", "A distortion to a lower symmetry strains the crystal by up to 0.5% and shifts atoms by up to 0.02 Å, which is averaged out in the structure that is given."]}, "run_times": {"this_property": ["r²SCAN+rVV10 single point with electric field gradients (9 atoms, 5×5×5 k-mesh, spin-polarised): 37 s on 16 vCPUs (AMD EPYC).", "r²SCAN+rVV10 single point (9 atoms, 5×5×5 k-mesh, spin-polarised): 2.0 min on 16 vCPUs (Intel Xeon).", "Together these used 42 vCPU-minutes."]}}